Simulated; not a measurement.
{"formula": "CeCoIn5", "space_group": "P4/mmm", "property": "shifts of the vibrations at Γ with pressure", "method": {"name": "harmonic modes at Γ, from force constants by displacements in r²SCAN, in cells with 2% less and more volume, with the shape and atoms relaxed, in the same magnetic order", "program": "The DFT code, with our own scripts for the modes and their slopes", "known_error": "In our only test on a metal, Sb, the slope was nearly twice the measured one, while in 14 insulators without moments, half of 62 measured slopes, all under 10 cm⁻¹ per GPa, were met within 0.4."}, "notes": ["A Grüneisen parameter is −d ln ν/d ln V, and a slope is that times the frequency over the bulk modulus, both at zero pressure and 0 K.", "In our tests, two codes' Grüneisen parameters differed by up to 0.15 for lines above 170 cm⁻¹, and mostly by up to 0.4 for those from 90 to 150, and none under 90 was compared. For a line near 90 cm⁻¹ that pressure softens fast, they were −5.9 and −4.4.", "In our tests on 20 non-magnetic metals in r²SCAN, 1.5 times the k-points along each axis changed the highest line's Grüneisen parameter by 3% or less in 18, and by 10 and 14% in the other two.", "The k-points can move a metal's low modes far: in our tests a denser mesh raised one by half in one metal, and made a large imaginary one real in another.", "The remaining notes are on the crystal's structure and ground state.", "r²SCAN leaves the 4f electron of trivalent Ce at the Fermi level, which can make an insulator a metal. A partly filled 4f shell has several states in r²SCAN, and a calculation can end in one that is up to 0.1 eV per atom above the lowest.", "r²SCAN can give a metal moments that are too large, or that the real one lacks, and can choose the wrong order."], "caution": "Some of these results are doubtful; see the notes after them.", "structure": {"cell": {"a": 4.635, "c": 7.492}, "sites": [["Ce", "1a", 0, 0, 0], ["Co", "1b", 0, 0, 0.5], ["In", "1c", 0.5, 0.5, 0], ["In", "4i", 0, 0.5, 0.3089]], "relaxed_in": "r²SCAN", "starting_structure": "a measured one from the Crystallography Open Database"}, "values": {"highest_mode_slope_cm-1_per_GPa": 5.9, "highest_mode_gruneisen_parameter": 2.05, "least_gruneisen_parameter_of_modes_from_50_cm-1": 1.4, "modes": [{"frequency_cm-1": 66, "symmetry": "Eg", "allowed_in": "Raman", "gruneisen_parameter": 1.5, "slope_cm-1_per_GPa": 1.5, "kinetic_energy_and_motion": "In 100%"}, {"frequency_cm-1": 84, "symmetry": "B2u", "allowed_in": "neither Raman nor infrared", "gruneisen_parameter": 1.9, "slope_cm-1_per_GPa": 2.4, "kinetic_energy_and_motion": "In 100%"}, {"frequency_cm-1": 84, "symmetry": "A2u", "allowed_in": "infrared", "gruneisen_parameter": 2.1, "slope_cm-1_per_GPa": 2.8, "kinetic_energy_and_motion": "In 86%"}, {"frequency_cm-1": 88, "symmetry": "Eu", "allowed_in": "infrared", "gruneisen_parameter": 1.8, "slope_cm-1_per_GPa": 2.4, "kinetic_energy_and_motion": "In 77%, Ce 20%"}, {"frequency_cm-1": 103, "symmetry": "Eu", "allowed_in": "infrared", "gruneisen_parameter": 1.7, "slope_cm-1_per_GPa": 2.7, "kinetic_energy_and_motion": "In 85%"}, {"frequency_cm-1": 120, "symmetry": "Eg", "allowed_in": "Raman", "gruneisen_parameter": 2.4, "slope_cm-1_per_GPa": 4.5, "kinetic_energy_and_motion": "In 100%"}, {"frequency_cm-1": 128, "symmetry": "A2u", "allowed_in": "infrared", "gruneisen_parameter": 2.2, "slope_cm-1_per_GPa": 4.4, "kinetic_energy_and_motion": "Ce 61%, Co 23%, In 16%"}, {"frequency_cm-1": 155, "symmetry": "B1g", "allowed_in": "Raman", "gruneisen_parameter": 1.4, "slope_cm-1_per_GPa": 3.3, "kinetic_energy_and_motion": "In 100%"}, {"frequency_cm-1": 156, "symmetry": "Eu", "allowed_in": "infrared", "gruneisen_parameter": 1.8, "slope_cm-1_per_GPa": 4.2, "kinetic_energy_and_motion": "Ce 53%, In 34%"}, {"frequency_cm-1": 158, "symmetry": "A2u", "allowed_in": "infrared", "gruneisen_parameter": 2.4, "slope_cm-1_per_GPa": 5.8, "kinetic_energy_and_motion": "Co 69%, In 24%"}, {"frequency_cm-1": 165, "symmetry": "A1g", "allowed_in": "Raman", "gruneisen_parameter": 1.4, "slope_cm-1_per_GPa": 3.6, "kinetic_energy_and_motion": "In 100%"}, {"frequency_cm-1": 189, "symmetry": "Eu", "allowed_in": "infrared", "gruneisen_parameter": 2.05, "slope_cm-1_per_GPa": 5.9, "kinetic_energy_and_motion": "Co 66%, In 30%"}], "bulk_modulus_GPa": 65, "percent_change_of_axes_for_1_percent_of_volume": {"a": 0.37, "c": 0.26}}, "measured": ["Measured: bulk modulus 78.2 GPa (tetragonal HoCoGa5 type, powder, 295 K, high-pressure x-ray diffraction).", "Measured: bulk modulus 72.8 GPa."], "ground_state": {"method": "r²SCAN", "program": "dft", "energy_above_hull_meV_per_atom": 0, "magnetic_order": "antiferromagnetic"}, "notes_on_the_results": {"notes": ["If it's really a metal, free electrons largely hide the infrared lines.", "Its harmonic spectrum, by frozen waves, isn't settled, since shifts of the atoms by about 0.003 Å changed the energy or the moments by more than harmonic forces allow. So its stability isn't known, and the same may have spoilt the numbers here."]}, "run_times": {"this_property": ["r²SCAN relaxation in a fixed cell, 5 runs (14 atoms, 288 k-points, spin-polarised): from 47 s (1 step) to 1.9 min (3 steps) on 16 vCPUs, summing to 6.3 min.", "r²SCAN finite-difference Γ-point phonons with their ground state, 3 runs (14 atoms, 288 k-points, spin-polarised): 27 to 31 min each on 16 vCPUs (Intel Xeon), summing to 87 min.", "Together these used 25 vCPU-hours."]}}